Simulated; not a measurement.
{"formula": "K2Ga2O(BO3)2", "space_group": "P321", "property": "dielectric response", "method": {"name": "r²SCAN perturbation theory, at 0 K", "program": "dft", "known_error": "In our tests against measurements, in r²SCAN, electronic permittivities of main-group and closed-shell compounds were typically 4% too high (65 crystals), and static ones under 20 were 4% off (85, mostly measured at room temperature)."}, "notes": ["The indices and the reflectance, at normal incidence, hold well below the gap and above the vibrations, and the polarisability is by Clausius and Mossotti's relation. A single permittivity is a mean over directions, and the single index and the reflectance follow from the mean electronic permittivity. The principal indices are listed lowest first, and the birefringence is their spread.", "Tensors have x along a and y in the plane of a and b, and a Born tensor is that of the atom at its site's listed position, with a row for each direction of the field. An element's sites are numbered in the structure's order.", "The listed frequencies are harmonic, at Γ and transverse, with each degenerate set given once. Stability away from Γ wasn't calculated.", "The static permittivity is for a cell that keeps its shape, so it leaves out any part from a piezoelectric strain.", "The remaining notes are on the crystal's structure and ground state.", "The gap in r²SCAN is typically 20 to 30% too narrow, by our tests."], "caution": "Some of these results are doubtful; see the notes after them.", "structure": {"cell": {"a": 8.569, "c": 8.721}, "sites": [["K", "3e", 0.3518, 0, 0], ["K", "3f", 0.3208, 0, 0.5], ["Ga", "2c", 0, 0, 0.2054], ["Ga", "2d", "1/3", "2/3", 0.2723], ["Ga", "2d", "1/3", "2/3", 0.6849], ["B", "6g", -0.0002, 0.6647, 0.7571], ["O", "1a", 0, 0, 0], ["O", "2d", "1/3", "2/3", 0.4785], ["O", "6g", 0.0741, 0.8446, 0.7229], ["O", "6g", 0.1022, 0.5824, 0.7531], ["O", "6g", 0.1792, 0.7425, 0.2029]], "relaxed_in": "r²SCAN", "starting_structure": "a measured one from the Crystallography Open Database"}, "values": {"static_permittivity": 7.09, "electronic_permittivity": 2.53, "ionic_permittivity": 4.56, "refractive_index": 1.59, "principal_refractive_indices": [1.541, 1.615, 1.615], "birefringence": 0.074, "reflectance_below_the_gap": 0.052, "electronic_polarisability_Å3_per_formula_unit": 14.9, "static_permittivity_tensor": [[7.73, 0, 0], [0, 7.73, 0], [0, 0, 5.82]], "electronic_permittivity_tensor": [[2.61, 0, 0], [0, 2.61, 0], [0, 0, 2.38]], "born_charges_e": [{"site": "K1", "mean": 1.19, "tensor": [[1.12, 0, 0], [0, 1.07, -0.06], [0, -0.1, 1.38]]}, {"site": "K2", "mean": 1.15, "tensor": [[1.09, 0, 0], [0, 1.15, -0.04], [0, -0.05, 1.22]]}, {"site": "Ga1", "mean": 2.79, "tensor": [[2.81, -0.17, 0], [0.17, 2.81, 0], [0, 0, 2.74]]}, {"site": "Ga2", "mean": 2.73, "tensor": [[2.79, -0.18, 0], [0.18, 2.79, 0], [0, 0, 2.59]]}, {"site": "Ga3", "mean": 2.75, "tensor": [[2.78, 0.2, 0], [-0.2, 2.78, 0], [0, 0, 2.68]]}, {"site": "B", "mean": 2.04, "tensor": [[2.82, -0.54, -0.2], [0.4, 2.79, -0.62], [-0.27, 0.01, 0.5]]}, {"site": "O1", "mean": -1.8, "tensor": [[-1.31, 0, 0], [0, -1.31, 0], [0, 0, -2.78]]}, {"site": "O2", "mean": -1.77, "tensor": [[-1.33, -0.01, 0], [0.01, -1.33, 0], [0, 0, -2.64]]}, {"site": "O3", "mean": -1.68, "tensor": [[-1.46, 0.53, 0.15], [0.33, -2.57, 0.16], [0.24, -0.16, -1.03]]}, {"site": "O4", "mean": -1.69, "tensor": [[-2.65, 0.4, 0.23], [0.19, -1.38, 0.12], [0.35, 0, -1.02]]}, {"site": "O5", "mean": -1.7, "tensor": [[-2.64, -0.37, 0.12], [-0.18, -1.4, 0.15], [-0.13, 0.22, -1.07]]}], "infrared_active_frequencies_cm-1": [21, 51, 57, 67, 78, 91, 97, 97, 101, 109, 120, 130, 137, 153, 163, 169, 171, 174, 180, 187, 191, 207, 208, 210, 219, 226, 240, 270, 297, 356, 386, 390, 393, 402, 403, 449, 479, 481, 659, 664, 667, 693, 699, 702, 729, 733, 745, 872, 900, 991, 991, 995, 1252, 1255, 1275, 1289, 1332, 1353], "permittivity_that_each_adds": [0.2, 0.51, 0.01, 0.0, 0.0, 0.08, 0.33, 0.36, 0.29, 0.1, 0.27, 0.1, 0.05, 0.06, 0.13, 0.0, 0.02, 0.01, 0.09, 0.09, 0.02, 0.01, 0.04, 0.0, 0.17, 0.27, 0.23, 0.06, 0.0, 0.08, 0.0, 0.17, 0.24, 0.06, 0.05, 0.01, 0.0, 0.0, 0.0, 0.01, 0.0, 0.01, 0.03, 0.0, 0.05, 0.0, 0.01, 0.05, 0.0, 0.0, 0.0, 0.0, 0.01, 0.29, 0.0, 0.01, 0.0, 0.0], "other_optical_frequencies_cm-1": [55, 111, 123, 184, 192, 218, 297, 308, 359, 394, 476, 661, 688, 754, 863, 992, 1324, 1366], "highest_polar_longitudinal_frequency_cm-1": 1371}, "ground_state": {"method": "r²SCAN", "program": "dft", "energy_above_hull_meV_per_atom": 0, "magnetic_order": "none"}, "notes_on_the_results": {"notes": ["Of the 4.56 that the ions add to the mean permittivity, 0.51 comes from the vibration at 51 cm⁻¹ (kinetic energy 47% O, 24% K and 21% Ga). The lowest vibration that adds 0.1 or more is at 21 cm⁻¹ (71% O and 15% K), and adds 0.20. The polar vibrations' mean frequency, weighted by what each adds and taken over inverse squares, is 73 cm⁻¹.", "The lowest optical vibration's kinetic energy is 71% O and 15% K, and the highest one's 70% B and 30% O.", "The lowest vibration at Γ, at 21 cm⁻¹, is too near zero to tell whether the crystal would distort."]}, "run_times": {"this_property": ["r²SCAN DFPT Γ-point phonons, permittivity and Born charges with their ground state (39 atoms, 18 k-points, further k-points of its own for the field's response): 6.6 min on 16 vCPUs (Intel Xeon)."]}}